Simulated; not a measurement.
{"formula": "CaAu4Al2", "space_group": "I4/mmm", "property": "plasma frequency and Fermi velocity", "method": {"name": "r²SCAN", "program": "The DFT code and BoltzTraP2 26.3.1", "known_error": "In our tests on 28 metals, its plasma frequencies missed the measured ones by 13% in the median and were mostly too high, most of all in the magnets Fe and FeSn, at 1.7 and 2.6 times the measured."}, "notes": ["BoltzTraP2 interpolated the bands from 405 irreducible k-points. The sums over the Fermi surface are at 300 K, without spin–orbit coupling. The plasma frequency is Drude's, unscreened. All electrons are taken to have one mean free path λ, which isn't calculated. Correlations that make electrons heavier are left out."], "structure": {"cell": {"a": 6.851, "c": 5.442}, "sites": [["Ca", "2a", 0, 0, 0], ["Au", "8h", 0.2971, 0.2971, 0], ["Al", "4d", 0, 0.5, 0.25]], "relaxed_in": "r²SCAN", "starting_structure": "a calculated one from the Open Quantum Materials Database"}, "values": {"plasma_frequency_eV": 5.64, "rms_fermi_velocity_1e5_m_per_s": 8.86, "resistivity_times_mean_free_path_1e-16_ohm_m2": 14.3, "lowest_plasma_frequency_eV": 4.97, "highest_plasma_frequency_eV": 5.94, "resistivity_times_mean_free_path_along_best_axis_1e-16_ohm_m2": 12.8, "resistivity_times_mean_free_path_along_worst_axis_1e-16_ohm_m2": 18.7}, "ground_state": {"method": "r²SCAN", "program": "dft", "energy_above_hull_meV_per_atom": 29, "magnetic_order": "none"}, "notes_on_the_results": {"notes": ["The plasma frequency is 5.94 eV in the ab plane and 4.97 along c, with a root mean square of 5.64. On their own k-mesh, these sums have 0.28 states per eV and atom at the Fermi level.", "The resistivity times λ is 12.8 × 10⁻¹⁶ Ω m² in the ab plane and 18.7 along c, with a harmonic mean of 14.3."]}, "run_times": {"this_property": ["r²SCAN single point with band energies, 2 runs (7 atoms, 7×7×7 k-mesh): 12 s (bands at 75 k-points) and 12 s (bands at 163 k-points) on 4 vCPUs (AMD EPYC).", "r²SCAN single point with band energies, 3 runs (7 atoms, 7×7×7 k-mesh): from 10 s to 10 s (both of those: bands at 320 k-points) on 16 vCPUs (AMD EPYC), summing to 30 s.", "BoltzTraP2, band interpolation and Boltzmann transport, 3 runs (7 atoms, 4 bands): from 13 s (405 irreducible k-points) to 17 s (163 irreducible k-points) on 4 vCPUs (AMD EPYC), summing to 44 s.", "Together these used 13 vCPU-minutes."]}}